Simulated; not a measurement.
{"formula": "Fr2PbCl4", "space_group": "I4/mmm", "property": "relaxed structure and formation energy", "method": {"name": "r²SCAN+rVV10", "program": "dft", "known_error": "On compounds with a large volume per atom in our tests, it missed measured formation enthalpies by 0.06 eV per atom and volumes by 1.7% on average."}, "notes": ["A learned potential took the relaxation's first steps, and DFT finished it. No distortion of lower symmetry was looked for, except any that an order of spins or orbitals brings, so the crystal may be unstable against one.", "The values with spin–orbit coupling rest on a further run, with no atom moved. All the others leave it out. In our tests on four compounds of Pb, formation energies lay 0.12 eV per atom below measured enthalpies on average without the coupling, and 0.03 below with it.", "The hull is built from a list of measured and predicted phases of these elements, in the same method. Most of those were relaxed by a learned potential and then loosely by DFT, which in a few left the potential's cell as it was.", "A label such as Cl1 counts that element's sites, in the structure's order.", "The formation energy is relative to bcc Fr (a calculated form, as the solid has never been made), fcc Pb and Cl₂ molecules.", "Our list of phases has no other structure of this formula, so none was compared.", "Nearly all the compounds of Fr from which the hull is built are copies of like elements' compounds, so a missing competing phase is likelier than usual.", "Francium has no stable isotope, so this crystal is radioactive.", "Without spin–orbit coupling, the gap in r²SCAN+rVV10 of a halide of Tl or Pb is typically about 10% too narrow.", "With spin–orbit coupling a gap in r²SCAN+rVV10 is usually too narrow, so it needn't be nearer the real one than the gap without."], "values": {"formation_energy_eV_per_atom": -1.921, "energy_above_hull_meV_per_atom": 17, "band_gap_eV": 2.9, "gap_is_direct": true, "least_direct_gap_eV": 2.9, "density_g_per_cm3": 4.79, "volume_Å3_per_atom": 39.35, "magnetic_order": "none", "formation_energy_with_spin_orbit_eV_per_atom": -1.877, "band_gap_with_spin_orbit_eV": 1.98, "least_direct_gap_with_spin_orbit_eV": 1.98, "dimensions_of_bonding": 3, "is_polar": false, "nearest_neighbours_Å": {"Pb–Cl": 2.8, "Fr–Cl": 3.45}, "neighbours": {"Fr": "9 Cl (1 at 3.45, 4 at 3.73 and 4 at 3.98 Å)", "Pb": "6 Cl (4 at 2.80 and 2 at 2.86 Å) [PbCl₆ octahedron]", "Cl1": "2 Pb at 2.80 Å (180° apart) and 4 Fr at 3.73 Å", "Cl2": "1 Pb at 2.86 Å and 5 Fr (1 at 3.45 and 4 at 3.98 Å)"}, "lowest_mixture_of_other_formulas": [{"formula": "FrPb2Cl5", "space_group": "I4/mcm", "share_of_atoms": 0.571, "formation_energy_eV_per_atom": -1.691, "structure_is_by_analogy": true}, {"formula": "FrCl", "space_group": "Pm-3m", "share_of_atoms": 0.429, "formation_energy_eV_per_atom": -2.266, "structure_is_by_analogy": true}], "energy_above_that_mixture_meV_per_atom": 17}, "structure": {"cell": {"a": 5.603, "c": 17.546}, "sites": [["Fr", "4e", 0, 0, 0.3594], ["Pb", "2a", 0, 0, 0], ["Cl", "4c", 0, 0.5, 0], ["Cl", "4e", 0, 0, 0.163]], "relaxed_in": "r²SCAN+rVV10", "before_relaxation": {"source": "a guess, made by putting other elements into another crystal's structure, with its cell estimated from like compounds, by learned potentials and a fit to DFT's volumes", "space_group": "I4/mmm", "cell": {"a": 5.726, "c": 17.662}, "sites": [["Fr", "4e", 0, 0, 0.3597], ["Pb", "2a", 0, 0, 0], ["Cl", "4c", 0, 0.5, 0], ["Cl", "4e", 0, 0, 0.1646]]}}, "notes_on_the_results": {"notes": ["Through its 6 Cl, Pb shares corners with 4 Pb (Pb–Cl–Pb 180°). That count leaves out Fr.", "The relaxed crystal is itself among the listed phases, one built by analogy with a form of Cs₂PbCl₄.", "No moments survive from a start with parallel spins.", "The band gap is direct, at the zone-boundary point k = (0.5, 0.5, 0). Here k is in the reciprocal axes of the conventional cell."]}, "run_times": {"relaxation_and_ground_state": ["The learned potential PET-MAD, first guess at the structure, which DFT may not use (7 atoms): 15 s on 4 vCPUs (AMD EPYC).", "r²SCAN+rVV10 single point, 2 runs (7 atoms, 32 k-points): 23 s and 51 s (spin-polarised) on 4 vCPUs (Intel Xeon).", "r²SCAN+rVV10 relaxation (7 atoms, 32 k-points, 6 steps): 1.7 min on 4 vCPUs (Intel Xeon).", "r²SCAN+rVV10 relaxation (7 atoms, 147 k-points, 4 steps): 28 s on 16 vCPUs (Intel Xeon).", "r²SCAN+rVV10 single point with band energies, 2 runs (7 atoms, 32 k-points): 27 s (bands at 16 k-points) and 35 s (bands at 51 k-points) on 4 vCPUs (Intel Xeon).", "r²SCAN+rVV10+SOC single point with band energies, 2 runs (7 atoms, 32 k-points): 33 s (bands at 8 k-points) and 65 s (with a search for the band edges over many further k-points) on 16 vCPUs (Intel Xeon).", "Together these used 50 vCPU-minutes."]}}